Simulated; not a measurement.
{"formula": "Zr4IrAl", "space_group": "I422", "property": "orbital make-up of the electronic states", "method": {"name": "r²SCAN, with Löwdin's projections of the states", "program": "our DFT code", "known_error": "In our tests on 61 crystals, our DFT code and VASP agreed within 0.05 eV on a centre and 1 point on a share nine times in ten, but another choice of orbitals often changes a share by 10 to 60% of itself, and typically moves a centre by 0.1 eV, or by 0.3 for an early metal's d and 0.7 for a metal's p."}, "notes": ["Our DFT code projects the states on free atoms' orbitals, made orthogonal by Löwdin's method, and our own script averages over energy, so counts and shares are approximate.", "A shell's centre is the mean energy of the middle 80% of its filled states, over all its element's atoms, and its marks are the means around their 10% and 90% points. Its count includes its share of the bonds, so a formally empty shell has one too.", "Energies are from the Fermi level, and states are counted down to −12 eV, or −17 for Zr 4d and Al 3p. A shell may have gaps between its marks, so its centre is a mean and needn't be a level. Weight in a distant band can pull a mark far out, and the centre too.", "Densities of states are of both spins, and are converged to about 5%, except beside narrow peaks and in dips. Those at the Fermi level are averaged over about 0.1 eV, so beside a steep edge they take in its tail.", "The rest of the states lies in shells that aren't named, such as most elements' outer s, or in no orbital, as between the atoms. Most metals' empty p shells aren't projected on, so their neighbours' counts and shares take in part of that weight.", "These states are calculated without spin–orbit coupling, which would split Ir 5d."], "values": {"filled_shells": {"Zr 4d": {"electrons_per_atom": 3.0, "centre_eV": -1.44, "lower_mark_eV": -3.9, "upper_mark_eV": -0.2}, "Ir 5d": {"electrons_per_atom": 8.0, "centre_eV": -3.21, "lower_mark_eV": -4.0, "upper_mark_eV": -1.5}, "Al 3p": {"electrons_per_atom": 2.4, "centre_eV": -2.29, "lower_mark_eV": -4.6, "upper_mark_eV": -0.4}}, "states_at_the_fermi_level_per_eV_per_atom": 0.78, "mean_states_per_eV_per_atom_in_ranges_from_the_fermi_level": {"−1.5 to 0 eV": 1.15, "−0.3 to 0 eV": 1.16, "0 to 0.3 eV": 0.7, "0 to 1.5 eV": 0.79}, "shares_at_the_fermi_level_percent": {"Zr 4d": 76, "Ir 5d": 8, "Al 3p": 5, "the rest": 11}, "states_at_the_fermi_level_per_eV_per_atom_of_its_element": {"Zr 4d": 0.89, "Ir 5d": 0.36, "Al 3p": 0.24}}, "structure": {"cell": {"a": 6.737, "c": 5.363}, "sites": [["Zr", "8j", 0.1598, 0.6598, 0.25], ["Ir", "2a", 0, 0, 0], ["Al", "2b", 0, 0, 0.5]], "relaxed_in": "r²SCAN", "starting_structure": "a calculated one from the Alexandria database"}, "ground_state": {"method": "r²SCAN", "program": "our DFT code", "energy_above_hull_meV_per_atom": 61, "magnetic_order": "none"}, "notes_on_the_results": {"notes": ["Within 1.5 eV of the Fermi level the density of states, per eV and atom and averaged over about 0.1 eV, is highest (1.75) at −0.65 eV. It stays above half of that from −1.08 to −0.03 eV. Within 1.5 eV of the Fermi level it is lowest (0.35) at +1.15 eV."]}, "run_times": {"this_property": ["Our DFT code, r²SCAN single point with density of states (6 atoms, 9×9×9 k-mesh, 16×16×16 k-mesh for the density of states): 20 s on 16 vCPUs (AMD EPYC)."]}}